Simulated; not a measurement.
{"formula": "Zr2Rh", "space_group": "I4/mmm", "property": "Bader charges", "method": {"name": "r²SCAN, with Bader's analysis of the density", "program": "our DFT code", "known_error": "In our tests on over 100 crystals, our DFT code's and VASP's mean charges of an element differed by 0.01 e in the median, and by about 0.3 e at most, in perchlorates, where our DFT code's match a calculation with all the electrons."}, "notes": ["A Bader charge is not an oxidation state: in a salt it's usually smaller, and in an alloy it also counts how the atoms share the space.", "Our own script averages the atoms' charges, and gives any maximum of the density on a bond between two like atoms of a non-metal or metalloid to those atoms.", "Electrons between the atoms, as in an electride, count as an atom's unless the density has a maximum there."], "caution": "Some of these results are doubtful; see the notes after them.", "structure": {"cell": {"a": 3.302, "c": 10.598}, "sites": [["Zr", "4e", 0, 0, 0.3457], ["Rh", "2a", 0, 0, 0]], "relaxed_in": "r²SCAN", "starting_structure": "a calculated one from the Alexandria database"}, "values": {"mean_charges_e": {"Zr": null, "Rh": -1.67}, "mean_basin_volumes_Å3": {"Zr": 16.8, "Rh": 23.1}, "electrons_outside_the_atoms_per_formula_unit": null}, "ground_state": {"method": "r²SCAN", "program": "our DFT code", "energy_above_hull_meV_per_atom": 0, "magnetic_order": "none"}, "notes_on_the_results": {"notes": ["The density has maxima away from the nuclei, whose 0.22 electrons per formula unit belong to no atom.", "Some are so faint that a small change of the density could remove them. Zr has +0.94 e with them and about +0.83 without, so its charge is not settled."]}, "run_times": {"this_property": ["Our DFT code, r²SCAN single point with Bader charges (3 atoms, 4,000 k-points): 15 s on 4 vCPUs (AMD EPYC)."]}}